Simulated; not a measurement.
{"material": "Pt(001) on CoO-ended PtCoO₂(01−11) (delafossite structure)", "family": "metal films on metallic oxides", "design": {"metal": "Pt(001)", "substrate": "PtCoO2(01-11):CoO"}, "interface": "Pt(001) on CoO-ended PtCoO₂(01−11) (delafossite structure)", "metal_structure": "fcc", "model": "A clean film on a clean face, at 0 K. It is strained to a common cell with at least six of its atoms to a layer, and never to a smaller one or a multiple of that, even where the two lattices match, so it usually meets the face at many different sites. The work of adhesion is the work to part them, or twice the metal's surface energy if that is less. The contact angle follows from it by the Young–Dupré equation.", "method": "r²SCAN+rVV10 with PAW at 450 eV, in the DFT code. The learned potential PET-MAD searched for the face's reconstruction and the film's placing, and DFT relaxed the lowest that it found, with the ceramic's lower half held and the film's outer layers rigid. There is no dipole correction. Each material's crystal and surface energy, and an insulator's band edges, were calculated once beforehand, and aren't among this design's timed runs.", "check_against_measurements": {"summary": "No measurement of wetting was found for these crystals, so the values are unchecked. On insulating oxides and halides, the same method's changes were 0.73 J/m² off, against 0.84 for predicting none.", "properties": {}}, "warnings": ["This face's ending names its highest atoms, or an ionic crystal's highest cation, which needn't make up its whole outer plane.", "To fit the cell, the film is strained by over 7% in one direction, far more than a thick film would hold. The work to part is that strained film's, while the metal's surface energy, which sets the contact angle and caps the work of adhesion, is the unstrained one."], "caution": "Some of these results are doubtful; see the notes after them.", "work_of_adhesion_J_per_m2": 2.91, "work_to_part_J_per_m2": 2.91, "work_to_part_before_sides_relax_J_per_m2": 3.51, "work_to_part_by_PET_MAD_J_per_m2": 2.2, "given_back_as_sides_relax_J_per_m2": {"film": 0.42, "ceramic": 0.17}, "contact_angle_degrees": 80, "metal_surface_energy_J_per_m2": 2.5, "ceramic_surface_energy_mean_of_both_faces_J_per_m2": 2.37, "first_layer_above_highest_ceramic_atom_angstrom": 1.29, "first_layer_to_nearest_ceramic_atom": {"Pt–Co": {"least_angstrom": 2.34, "mean_angstrom": 2.86, "film_atoms": 14, "film_atoms_near_the_least": 7, "near_means_within_angstrom": 0.35}, "Pt–O": {"least_angstrom": 2.05, "mean_angstrom": 2.79, "film_atoms": 14, "film_atoms_near_the_least": 4, "near_means_within_angstrom": 0.35}, "Pt–Pt": {"least_angstrom": 2.66, "mean_angstrom": 3.24, "film_atoms": 14, "film_atoms_near_the_least": 6, "near_means_within_angstrom": 0.35}}, "in_the_top_angstrom_of_a_cell_of_the_bare_face": "2 Co, 3 O and 1 Pt", "area_angstrom2": 100.8, "film_principal_strains": [0.0364, -0.0984], "angle_as_laid_between_film_shortest_in_plane_bond_and_face_shortest_repeat_degrees": 29.0, "k_mesh": [5, 2, 1], "crystals": ["PtCoO₂ is indexed in R-3m, with a = 2.811 Å, c = 17.763 Å, as DFT relaxed it. It started from the Materials Project's entry mp-19210, which PET-MAD relaxed first."], "structure_relaxed_by_PET_MAD": {"cell_angstrom": [[0.439, 5.606, 0.0], [-17.765, 2.803, 0.0], [0.0, 0.0, 27.462]], "elements": ["Co", "Co", "O", "O", "Pt", "Pt", "O", "O", "Co", "Co", "O", "O", "Pt", "Pt", "O", "O", "Co", "Co", "O", "O", "Pt", "Pt", "O", "O", "Co", "Co", "O", "O", "Pt", "Pt", "O", "O", "Co", "Co", "O", "O", "Pt", "Pt", "O", "O", "Co", "Co", "O", "O", "Pt", "Pt", "O", "O", "Co", "Co", "O", "O", "Pt", "Pt", "O", "O", "Co", "Co", "O", "O", "Pt", "Pt", "O", "O", "Co", "Co", "O", "O", "Pt", "Pt", "O", "O", "Co", "Co", "O", "O", "Pt", "Pt", "O", "O", "Co", "Co", "O", "O", "Pt", "Pt", "O", "O", "Pt", "Pt", "Pt", "Pt", "Pt", "Pt", "Pt", "Pt", "Pt", "Pt", "Pt", "Pt", "Pt", "Pt", "Pt", "Pt", "Pt", "Pt", "Pt", "Pt", "Pt", "Pt", "Pt", "Pt", "Pt", "Pt", "Pt", "Pt", "Pt", "Pt", "Pt", "Pt", "Pt", "Pt", "Pt", "Pt", "Pt", "Pt", "Pt", "Pt", "Pt", "Pt", "Pt", "Pt", "Pt", "Pt", "Pt", "Pt", "Pt", "Pt", "Pt", "Pt", "Pt", "Pt", "Pt", "Pt"], "positions_angstrom": [[-8.194, 6.143, 14.215], [-8.569, 3.553, 14.092], [-3.618, 1.676, 13.997], [-3.4, 4.49, 13.966], [-5.605, 1.852, 13.687], [-5.372, 4.65, 13.733], [-7.617, 2.004, 13.481], [-7.329, 4.75, 13.388], [-2.261, 5.798, 13.355], [-2.48, 2.994, 13.36], [-15.128, 6.848, 13.331], [-15.35, 4.042, 13.308], [-17.094, 6.991, 12.956], [-17.321, 4.186, 12.955], [-1.518, 1.519, 12.686], [-1.294, 4.32, 12.679], [-14.384, 2.554, 12.699], [-14.169, 5.36, 12.69], [-9.037, 6.319, 12.457], [-9.281, 3.531, 12.354], [-11.01, 6.493, 12.209], [-11.247, 3.696, 12.175], [-12.989, 6.669, 11.982], [-13.221, 3.872, 11.978], [-8.326, 2.041, 11.753], [-8.098, 4.85, 11.715], [-2.976, 5.877, 11.603], [-3.193, 3.069, 11.614], [-4.954, 6.022, 11.328], [-5.17, 3.219, 11.329], [-6.925, 6.174, 11.081], [-7.147, 3.36, 11.073], [-2.245, 1.585, 10.944], [-2.025, 4.388, 10.944], [-15.11, 2.599, 10.881], [-14.897, 5.406, 10.858], [-17.081, 2.753, 10.568], [-16.864, 5.556, 10.559], [-0.859, 5.707, 10.276], [-1.081, 2.905, 10.275], [-13.722, 6.719, 10.176], [-13.945, 3.917, 10.175], [-9.053, 2.114, 10.018], [-8.837, 4.925, 10.004], [-11.038, 2.275, 9.75], [-10.818, 5.078, 9.75], [-13.007, 2.43, 9.48], [-12.787, 5.232, 9.48], [-7.674, 6.242, 9.348], [-7.894, 3.439, 9.348], [-3.0, 1.645, 9.217], [-2.78, 4.448, 9.217], [-4.97, 1.8, 8.974], [-4.75, 4.602, 8.974], [-6.936, 1.954, 8.698], [-6.716, 4.756, 8.698], [-1.615, 5.766, 8.533], [-1.835, 2.964, 8.533], [-14.471, 6.774, 8.41], [-14.691, 3.971, 8.41], [-16.448, 6.929, 8.209], [-16.667, 4.126, 8.209], [-0.876, 1.478, 7.899], [-0.656, 4.281, 7.899], [-13.736, 2.486, 7.626], [-13.516, 5.288, 7.626], [-8.399, 6.299, 7.599], [-8.619, 3.496, 7.599], [-10.42, 6.457, 7.448], [-10.639, 3.654, 7.448], [-12.31, 6.604, 7.067], [-12.529, 3.801, 7.067], [-7.585, 2.005, 6.96], [-7.365, 4.808, 6.96], [-2.328, 5.822, 6.787], [-2.547, 3.019, 6.787], [-4.332, 5.98, 6.63], [-4.552, 3.178, 6.63], [-6.264, 6.132, 6.308], [-6.484, 3.329, 6.308], [-1.513, 1.528, 6.148], [-1.293, 4.331, 6.148], [-14.582, 2.552, 6.06], [-14.363, 5.354, 6.06], [-16.44, 2.698, 5.924], [-16.221, 5.501, 5.924], [-0.187, 5.654, 5.5], [-0.406, 2.851, 5.5], [-12.709, 10.92, 15.043], [-15.056, 9.668, 15.448], [-15.28, 6.874, 15.492], [-17.533, 8.539, 15.407], [-17.715, 5.711, 15.334], [-19.831, 10.319, 15.86], [-20.074, 7.541, 15.713], [-22.541, 11.548, 16.004], [-23.857, 9.147, 15.912], [-25.438, 7.091, 16.158], [-26.541, 10.511, 16.024], [-28.575, 9.302, 14.924], [-28.33, 12.206, 14.933], [-12.907, 8.108, 15.132], [-11.984, 4.801, 17.419], [-13.248, 8.45, 17.87], [-14.334, 6.037, 17.837], [-15.681, 9.64, 17.922], [-16.804, 7.259, 17.739], [-18.096, 10.844, 17.827], [-19.26, 8.488, 17.923], [-20.99, 6.415, 17.946], [-21.814, 9.658, 17.798], [-23.454, 7.596, 18.02], [-24.428, 10.872, 17.978], [-26.099, 8.809, 17.996], [-27.016, 12.164, 17.996], [-28.629, 9.981, 17.746], [-13.592, 10.072, 19.999], [-15.05, 7.87, 19.999], [-16.507, 5.668, 19.999], [-17.525, 9.071, 19.999], [-18.982, 6.869, 19.999], [-20.0, 10.272, 19.999], [-21.457, 8.07, 19.999], [-22.475, 11.473, 19.999], [-23.932, 9.271, 19.999], [-25.389, 7.069, 19.999], [-26.407, 10.472, 19.999], [-27.864, 8.27, 19.999], [-28.882, 11.674, 19.999], [-12.575, 6.669, 19.999], [-12.066, 4.967, 21.962], [-13.083, 8.37, 21.962], [-14.541, 6.168, 21.962], [-15.558, 9.572, 21.962], [-17.016, 7.369, 21.962], [-18.034, 10.773, 21.962], [-19.491, 8.57, 21.962], [-20.948, 6.368, 21.962], [-21.966, 9.772, 21.962], [-23.423, 7.57, 21.962], [-24.441, 10.973, 21.962], [-25.898, 8.771, 21.962], [-26.916, 12.174, 21.962], [-28.373, 9.972, 21.962]]}, "structure_relaxed_by_DFT": {"cell_angstrom": [[0.439, 5.606, 0.0], [-17.765, 2.803, 0.0], [0.0, 0.0, 27.462]], "elements": ["Co", "Co", "O", "O", "Pt", "Pt", "O", "O", "Co", "Co", "O", "O", "Pt", "Pt", "O", "O", "Co", "Co", "O", "O", "Pt", "Pt", "O", "O", "Co", "Co", "O", "O", "Pt", "Pt", "O", "O", "Co", "Co", "O", "O", "Pt", "Pt", "O", "O", "Co", "Co", "O", "O", "Pt", "Pt", "O", "O", "Co", "Co", "O", "O", "Pt", "Pt", "O", "O", "Co", "Co", "O", "O", "Pt", "Pt", "O", "O", "Co", "Co", "O", "O", "Pt", "Pt", "O", "O", "Co", "Co", "O", "O", "Pt", "Pt", "O", "O", "Co", "Co", "O", "O", "Pt", "Pt", "O", "O", "Pt", "Pt", "Pt", "Pt", "Pt", "Pt", "Pt", "Pt", "Pt", "Pt", "Pt", "Pt", "Pt", "Pt", "Pt", "Pt", "Pt", "Pt", "Pt", "Pt", "Pt", "Pt", "Pt", "Pt", "Pt", "Pt", "Pt", "Pt", "Pt", "Pt", "Pt", "Pt", "Pt", "Pt", "Pt", "Pt", "Pt", "Pt", "Pt", "Pt", "Pt", "Pt", "Pt", "Pt", "Pt", "Pt", "Pt", "Pt", "Pt", "Pt", "Pt", "Pt", "Pt", "Pt", "Pt", "Pt"], "positions_angstrom": [[-8.132, 6.171, 14.201], [-8.566, 3.552, 14.097], [-3.61, 1.68, 13.98], [-3.387, 4.5, 13.942], [-5.593, 1.841, 13.661], [-5.353, 4.641, 13.688], [-7.594, 2.013, 13.457], [-7.314, 4.747, 13.367], [-2.244, 5.808, 13.338], [-2.468, 3.005, 13.344], [-15.147, 6.862, 13.307], [-15.368, 4.051, 13.287], [-17.1, 7.002, 12.912], [-17.325, 4.198, 12.906], [-1.519, 1.529, 12.657], [-1.299, 4.329, 12.651], [-14.381, 2.561, 12.7], [-14.162, 5.368, 12.701], [-9.034, 6.319, 12.444], [-9.279, 3.529, 12.352], [-11.004, 6.498, 12.189], [-11.24, 3.696, 12.164], [-12.992, 6.677, 11.972], [-13.221, 3.876, 11.974], [-8.328, 2.042, 11.745], [-8.102, 4.85, 11.71], [-2.98, 5.88, 11.588], [-3.198, 3.071, 11.602], [-4.95, 6.022, 11.329], [-5.166, 3.22, 11.332], [-6.922, 6.172, 11.079], [-7.142, 3.362, 11.068], [-2.246, 1.588, 10.938], [-2.027, 4.391, 10.937], [-15.112, 2.602, 10.876], [-14.894, 5.407, 10.867], [-17.075, 2.755, 10.566], [-16.857, 5.56, 10.563], [-0.854, 5.709, 10.275], [-1.075, 2.907, 10.276], [-13.724, 6.721, 10.181], [-13.946, 3.919, 10.18], [-9.063, 2.115, 10.012], [-8.848, 4.925, 9.998], [-11.038, 2.275, 9.75], [-10.818, 5.078, 9.75], [-13.007, 2.43, 9.48], [-12.787, 5.232, 9.48], [-7.674, 6.242, 9.348], [-7.894, 3.439, 9.348], [-3.0, 1.645, 9.217], [-2.78, 4.448, 9.217], [-4.97, 1.8, 8.974], [-4.75, 4.602, 8.974], [-6.936, 1.954, 8.698], [-6.716, 4.756, 8.698], [-1.615, 5.766, 8.533], [-1.835, 2.964, 8.533], [-14.471, 6.774, 8.41], [-14.691, 3.971, 8.41], [-16.448, 6.929, 8.209], [-16.667, 4.126, 8.209], [-0.876, 1.478, 7.899], [-0.656, 4.281, 7.899], [-13.736, 2.486, 7.626], [-13.516, 5.288, 7.626], [-8.399, 6.299, 7.599], [-8.619, 3.496, 7.599], [-10.42, 6.457, 7.448], [-10.639, 3.654, 7.448], [-12.31, 6.604, 7.067], [-12.529, 3.801, 7.067], [-7.585, 2.005, 6.96], [-7.365, 4.808, 6.96], [-2.328, 5.822, 6.787], [-2.547, 3.019, 6.787], [-4.332, 5.98, 6.63], [-4.552, 3.178, 6.63], [-6.264, 6.132, 6.308], [-6.484, 3.329, 6.308], [-1.513, 1.528, 6.148], [-1.293, 4.331, 6.148], [-14.582, 2.552, 6.06], [-14.363, 5.354, 6.06], [-16.44, 2.698, 5.924], [-16.221, 5.501, 5.924], [-0.187, 5.654, 5.5], [-0.406, 2.851, 5.5], [-12.753, 10.91, 15.054], [-15.088, 9.667, 15.402], [-15.305, 6.874, 15.457], [-17.552, 8.51, 15.29], [-17.73, 5.696, 15.262], [-19.816, 10.264, 15.825], [-20.083, 7.51, 15.682], [-22.514, 11.537, 15.95], [-23.925, 9.151, 15.885], [-25.399, 7.012, 16.14], [-26.592, 10.49, 15.976], [-28.617, 9.308, 14.873], [-28.352, 12.217, 14.934], [-12.935, 8.118, 15.114], [-12.054, 4.87, 17.479], [-13.14, 8.377, 17.847], [-14.413, 6.089, 17.822], [-15.573, 9.57, 17.884], [-16.872, 7.307, 17.669], [-17.998, 10.762, 17.769], [-19.298, 8.481, 17.884], [-20.935, 6.356, 17.892], [-21.83, 9.665, 17.763], [-23.396, 7.556, 17.956], [-24.415, 10.856, 17.947], [-26.044, 8.766, 17.926], [-27.053, 12.174, 17.902], [-28.548, 9.93, 17.76], [-13.581, 10.032, 19.909], [-15.039, 7.83, 19.909], [-16.496, 5.628, 19.909], [-17.514, 9.031, 19.909], [-18.971, 6.829, 19.909], [-19.989, 10.232, 19.909], [-21.446, 8.03, 19.909], [-22.464, 11.433, 19.909], [-23.921, 9.231, 19.909], [-25.378, 7.029, 19.909], [-26.396, 10.432, 19.909], [-27.853, 8.23, 19.909], [-28.871, 11.633, 19.909], [-12.564, 6.628, 19.909], [-12.055, 4.927, 21.872], [-13.072, 8.33, 21.872], [-14.53, 6.128, 21.872], [-15.548, 9.531, 21.872], [-17.005, 7.329, 21.872], [-18.022, 10.733, 21.872], [-19.48, 8.53, 21.872], [-20.937, 6.328, 21.872], [-21.955, 9.732, 21.872], [-23.412, 7.529, 21.872], [-24.43, 10.933, 21.872], [-25.887, 8.731, 21.872], [-26.905, 12.134, 21.872], [-28.362, 9.932, 21.872]]}, "notes_on_the_results": {"known_limit": "The work to part is the strained film's, while the metal's surface energy is the unstrained one. The contact angle, the cap on the work of adhesion and any interface energy therefore mix the two, and may be biased where the strain changes the film's area by over 5%, as it does in this cell. The size of that bias wasn't calculated. There is no Hubbard U, and no spin unless the metal is a magnet, so the oxide's metal ions at the cut face may be poorly described. ", "warnings": ["The first layer's atoms have moved sideways against one another by 1.0 Å in rms, so that layer has turned or rearranged under the rest of the film, and the results are for that structure. In PET-MAD this placing takes 2.20 J/m² to part, against a median of 2.14 for all 16."]}, "run_times": ["search of a film's placings with PET-MAD (144 atoms): 216 s on 16 vCPUs (AMD EPYC).", "r²SCAN+rVV10 relaxation of a slab, 5 runs (56 to 144 atoms): 115 to 969 s each on 16 vCPUs (AMD EPYC)."]}